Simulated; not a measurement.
{"material": "amorphous SiO₂/largely crystalline HfO₂ with an oxide layer of 75% Zr and 25% Nd", "family": "dipole layers between amorphous silica and largely crystalline hafnia", "design": {"dopant": "Zr", "codopant": "Nd", "share": 25}, "added_cations_1e14_per_cm2": {"Nd": 1.81, "Zr": 5.44}, "method": "Learned potentials made this structure. NEP89 quenched the two films, and PET-MAD relaxed them, and then, with every mass set to 25 u, melted the middle of the stack at 5000 K, held it at 3200 K for 4.5 ps, cooled it to 1400 K in 9 ps and then to 100 K, and relaxed it. r²SCAN in our DFT code at 500 eV (PAW, Γ point, dipole correction) then relaxed it for up to 12 steps, towards 0.12 eV/Å. Atoms tagged 0 stayed where the potentials put them, and those tagged 2 moved as one body. The undoped stacks' and crystalline oxides' values were calculated beforehand in our DFT code, with the same PAW files. A threshold shift is the vacuum step of a blank, which is the same stack with a layer of HfO₂, less this stack's. The learned potential is poor for open 4f shells, so it melted La in place of Nd, and only the DFT relaxation tells the two apart. There Nd is trivalent, with its 4f electrons held in the core, so their levels are left out of the gap.", "check_against_measurements": "This method missed its check: for six elements, differences between mean shifts were 0.32 V off, where 0.25 was allowed and predicting no change gives 0.44. That supports a large change's direction, and not its size. The other quantities are unchecked. No measured shift was compared for Nd. No measured shift was compared for Zr.", "limits": "There is no silicon channel, gate metal or fixed charge, and the layer was put at the interface by hand. The potentials have no explicit long-range electrostatics. PET-MAD's energies favour large dipoles more than r²SCAN's do, so it probably exaggerates differences between layers. The slab's free faces can set its gap. The melt's height is fixed by an assumed volume for each oxide, which the added thickness mostly repeats.", "note": "This is one small glass. Its step scatters from glass to glass by 0.6 to 1.2 V, depending on the layer, so only the mean of many is a prediction. A state's shares are as our DFT code divides it among the atoms, and another division would give other shares.", "caution": "Some of these results are doubtful; see the notes after them.", "zero_of_the_shifts": "The blank only adds HfO₂ to HfO₂, which should shift nothing, yet its vacuum step lies 0.26 ± 0.05 V from that of the stack with no layer, for an unknown cause. So the zero of these shifts is unsure by about that much, and those from the blank were mostly more negative than the measured ones. This layer's mean shift is negative from the blank and positive from the stack with no layer, so the calculation doesn't show which way it moves a threshold.", "threshold_shift_of_all_cells_V": {"mean": -0.208, "standard_error": 0.073, "cells": 128, "mean_from_the_stack_with_no_layer": 0.056}, "r2SCAN": {"vacuum_step_hafnia_less_silica_eV": -0.587, "slab_gap_eV": 3.812, "highest_filled_state_shares": {"O": 0.95, "Si": 0.0, "Hf": 0.03, "Zr": 0.01, "Nd": 0.0}, "lowest_empty_state_shares": {"O": 0.63, "Si": 0.31, "Hf": 0.0, "Zr": 0.04, "Nd": 0.01}, "threshold_shift_V": -1.238, "largest_force_left_eV_per_angstrom": 0.232, "dopants": {"Nd": {"effective_coordination_number": 4.75, "oxygen_bond_angstrom": 2.359, "share_of_its_oxygens_on_Si": 0.45, "share_of_its_oxygens_on_Hf": 0.36}, "Zr": {"effective_coordination_number": 5.43, "oxygen_bond_angstrom": 2.088, "share_of_its_oxygens_on_Si": 0.31, "share_of_its_oxygens_on_Hf": 0.54}}, "Si_O_Si_bridges": 40, "oxygens_on_one_Si": 15, "O_O_bonds": 0}, "structure_from_the_learned_potentials": {"cell_angstrom": [10.5, 10.5, 29.0], "elements": "O Si O O O O O O Si Si O O O Si O O O Si O O Si O O O Si Si O Si Si Si Si O O O O O O Si Si O Si O Si O O O O O Si Si O O O Si O O O Si O O Si O Si O O Si Si O O O O O Hf O O O Hf O O O O O O O O O Hf O Hf O O O O O O O Hf O O O O O Hf O Hf O O O Hf O Hf Hf Hf O O O Hf O Hf Hf O O O Hf Hf O Hf O Hf O O Hf O O O Hf O Hf Hf Hf O Hf O O O Zr O O Nd O Zr O Zr O Zr O Nd O O O Zr O Zr O O O O", "tags": "11000011000111110101000110110001100010001001010111000100100101010110100021211122221122221212212211122111121222221212111121122122212211111212211111111111111111111111111", "positions_angstrom": [[0.969, 3.187, 16.546], [0.436, 1.544, 8.935], [7.84, 9.416, 5.565], [8.157, 5.403, 7.354], [1.144, 0.239, 5.811], [3.814, 4.537, 5.552], [8.078, 9.115, 9.807], [6.826, 2.47, 11.989], [5.002, 1.686, 6.087], [2.759, 5.348, 6.514], [5.724, 2.92, 5.341], [4.275, 1.478, 11.766], [6.606, 0.762, 9.668], [3.426, 0.53, 12.754], [5.74, 8.523, 10.207], [4.735, 7.1, 12.166], [7.448, 3.324, 8.862], [8.616, 5.747, 11.312], [1.737, 1.59, 7.933], [4.523, 0.15, 13.969], [8.158, 5.497, 5.726], [0.932, 2.723, 5.613], [3.029, 6.828, 5.933], [9.04, 5.038, 9.852], [9.109, 8.699, 11.077], [9.995, 9.21, 8.617], [10.425, 8.886, 10.158], [9.224, 4.237, 14.188], [6.322, 9.556, 6.131], [4.019, 7.942, 6.549], [8.679, 4.283, 8.404], [5.143, 5.83, 9.919], [10.239, 5.152, 15.127], [1.177, 5.092, 6.413], [6.14, 9.698, 7.748], [0.122, 8.522, 5.568], [1.714, 10.223, 15.67], [4.744, 5.787, 8.411], [5.435, 4.437, 5.796], [9.903, 0.354, 8.666], [5.684, 6.998, 10.907], [5.652, 0.36, 5.47], [0.051, 3.935, 6.191], [7.098, 6.299, 11.292], [9.838, 3.474, 7.586], [5.202, 3.022, 10.031], [8.956, 8.503, 7.604], [5.326, 2.846, 14.861], [0.462, 4.718, 16.561], [6.186, 2.248, 9.02], [4.578, 7.365, 7.985], [5.369, 8.294, 5.717], [9.338, 4.465, 5.237], [4.349, 4.01, 14.186], [8.583, 6.984, 5.326], [2.973, 9.179, 6.458], [0.167, 2.28, 10.259], [1.333, 9.26, 6.415], [5.412, 1.902, 7.632], [4.949, 5.238, 15.076], [9.041, 8.372, 5.982], [2.063, 1.22, 13.228], [1.845, 1.586, 6.314], [9.346, 7.177, 11.582], [5.596, 4.886, 7.358], [5.27, 2.761, 11.661], [6.579, 9.639, 9.342], [3.397, 1.702, 5.904], [8.743, 9.716, 12.27], [3.217, 5.222, 8.097], [0.969, 8.95, 7.972], [6.674, 5.241, 5.097], [6.478, 7.796, 23.477], [3.359, 1.671, 16.279], [10.434, 6.058, 23.85], [9.565, 7.806, 18.125], [8.359, 9.502, 18.21], [7.363, 4.21, 18.279], [2.376, 9.554, 23.897], [5.181, 9.545, 23.846], [2.694, 4.298, 22.073], [10.475, 4.309, 21.887], [4.521, 9.457, 20.228], [6.619, 5.967, 19.951], [2.377, 6.048, 23.891], [7.95, 0.799, 22.086], [6.476, 0.797, 23.473], [7.622, 9.55, 23.903], [0.376, 4.412, 19.796], [10.481, 0.801, 21.89], [4.108, 0.892, 18.39], [10.426, 2.561, 23.841], [2.7, 0.799, 22.082], [6.571, 2.526, 20.05], [5.231, 7.791, 21.888], [7.953, 7.804, 22.092], [6.315, 4.217, 16.29], [4.68, 4.041, 17.891], [7.533, 9.166, 16.359], [5.224, 4.295, 21.881], [2.37, 2.553, 23.892], [6.988, 0.332, 18.912], [5.313, 0.841, 19.864], [1.909, 8.244, 17.899], [2.728, 6.341, 18.356], [10.483, 7.815, 21.897], [1.627, 0.89, 18.132], [7.947, 4.305, 22.08], [3.815, 6.048, 22.364], [7.618, 2.55, 23.892], [9.065, 6.054, 22.376], [1.227, 4.302, 23.47], [8.128, 6.163, 18.547], [5.23, 0.792, 21.885], [4.978, 9.842, 16.541], [5.18, 6.041, 23.842], [5.742, 0.989, 15.517], [6.79, 2.153, 16.857], [0.318, 8.081, 19.787], [5.359, 7.628, 19.805], [5.175, 2.549, 23.839], [7.836, 4.181, 14.977], [3.627, 7.878, 15.209], [1.232, 7.804, 23.48], [1.227, 0.802, 23.475], [2.116, 4.436, 18.661], [3.816, 9.549, 22.369], [7.622, 6.046, 23.901], [9.06, 2.554, 22.367], [4.048, 6.026, 20.128], [10.432, 9.562, 23.861], [3.811, 2.549, 22.362], [1.34, 9.683, 20.118], [9.324, 5.965, 20.224], [4.057, 2.646, 20.198], [7.932, 2.204, 18.601], [6.979, 8.062, 18.691], [6.472, 4.298, 23.468], [0.31, 0.858, 19.713], [9.069, 9.554, 22.381], [2.701, 7.801, 22.085], [5.535, 4.241, 19.701], [1.351, 2.572, 19.945], [1.354, 6.358, 19.865], [9.7, 8.429, 14.648], [2.936, 10.09, 17.23], [4.7, 3.982, 12.576], [3.151, 9.516, 12.254], [1.108, 7.92, 15.516], [7.388, 0.637, 14.386], [2.854, 2.571, 18.343], [9.347, 2.665, 20.082], [4.356, 8.491, 13.518], [9.926, 2.785, 13.939], [5.745, 7.884, 16.35], [8.985, 4.783, 12.585], [8.867, 1.766, 12.174], [6.914, 6.228, 16.772], [9.242, 9.518, 20.178], [4.474, 7.388, 17.947], [8.011, 9.244, 14.322], [1.625, 5.867, 16.647], [1.818, 1.969, 15.077], [9.961, 4.869, 17.887], [9.41, 0.787, 18.122], [2.809, 3.622, 14.422], [6.264, 8.202, 14.304]]}, "structure_after_r2SCAN": {"cell_angstrom": [10.5, 10.5, 29.0], "elements": "O Si O O O O O O Si Si O O O Si O O O Si O O Si O O O Si Si O Si Si Si Si O O O O O O Si Si O Si O Si O O O O O Si Si O O O Si O O O Si O O Si O Si O O Si Si O O O O O Hf O O O Hf O O O O O O O O O Hf O Hf O O O O O O O Hf O O O O O Hf O Hf O O O Hf O Hf Hf Hf O O O Hf O Hf Hf O O O Hf Hf O Hf O Hf O O Hf O O O Hf O Hf Hf Hf O Hf O O O Zr O O Nd O Zr O Zr O Zr O Nd O O O Zr O Zr O O O O", "tags": "11000011000111110101000110110001100010001001010111000100100101010110100021211122221122221212212211122111121222221212111121122122212211111212211111111111111111111111111", "positions_angstrom": [[1.238, 3.423, 16.448], [0.445, 1.53, 8.957], [7.84, 9.416, 5.565], [8.157, 5.403, 7.354], [1.144, 0.239, 5.811], [3.814, 4.537, 5.552], [8.127, 9.167, 9.742], [6.889, 2.755, 11.79], [5.002, 1.686, 6.087], [2.759, 5.348, 6.514], [5.724, 2.92, 5.341], [4.41, 1.635, 11.67], [6.588, 0.779, 9.665], [3.557, 0.651, 12.593], [5.824, 8.518, 10.23], [4.71, 7.158, 12.181], [7.448, 3.324, 8.862], [8.61, 5.778, 11.274], [1.737, 1.59, 7.933], [4.622, 0.262, 13.814], [8.158, 5.497, 5.726], [0.932, 2.723, 5.613], [3.029, 6.828, 5.933], [9.035, 5.088, 9.813], [9.138, 8.774, 11.023], [9.995, 9.21, 8.617], [10.473, 8.874, 10.139], [9.398, 4.336, 14.075], [6.322, 9.556, 6.131], [4.019, 7.942, 6.549], [8.679, 4.283, 8.404], [5.145, 5.867, 9.916], [10.411, 5.278, 14.959], [1.177, 5.092, 6.413], [6.14, 9.698, 7.748], [0.122, 8.522, 5.568], [1.487, 10.549, 15.54], [4.744, 5.787, 8.411], [5.435, 4.437, 5.796], [9.903, 0.354, 8.666], [5.681, 6.995, 10.947], [5.652, 0.36, 5.47], [0.051, 3.935, 6.191], [7.064, 6.233, 11.349], [9.838, 3.474, 7.586], [5.164, 3.132, 9.89], [8.956, 8.503, 7.604], [5.383, 3.063, 14.631], [0.69, 4.943, 16.375], [6.185, 2.265, 9.006], [4.578, 7.365, 7.985], [5.369, 8.294, 5.717], [9.338, 4.465, 5.237], [4.358, 4.217, 13.992], [8.583, 6.984, 5.326], [2.973, 9.179, 6.458], [0.113, 2.267, 10.27], [1.333, 9.26, 6.415], [5.412, 1.902, 7.632], [4.988, 5.444, 14.863], [9.041, 8.372, 5.982], [2.175, 1.332, 13.032], [1.845, 1.586, 6.314], [9.247, 7.255, 11.537], [5.596, 4.886, 7.358], [5.316, 2.969, 11.52], [6.597, 9.656, 9.335], [3.397, 1.702, 5.904], [8.787, 9.91, 12.104], [3.217, 5.222, 8.097], [0.969, 8.95, 7.972], [6.674, 5.241, 5.097], [6.64, 8.099, 23.2], [3.411, 1.761, 15.881], [10.596, 6.36, 23.573], [9.775, 8.105, 17.783], [8.568, 9.832, 18.007], [7.538, 4.471, 18.016], [2.538, 9.857, 23.62], [5.343, 9.848, 23.57], [2.856, 4.601, 21.796], [10.637, 4.612, 21.61], [4.689, 9.751, 19.928], [6.794, 6.259, 19.642], [2.538, 6.351, 23.614], [8.112, 1.102, 21.809], [6.638, 1.1, 23.196], [7.784, 9.853, 23.626], [0.582, 4.712, 19.559], [10.643, 1.104, 21.613], [4.326, 1.219, 17.998], [10.588, 2.864, 23.564], [2.862, 1.102, 21.805], [6.718, 2.807, 19.775], [5.393, 8.094, 21.611], [8.115, 8.106, 21.815], [6.406, 4.462, 16.049], [4.86, 4.314, 17.624], [7.789, 9.513, 16.127], [5.386, 4.598, 21.604], [2.532, 2.856, 23.615], [7.159, 0.604, 18.682], [5.432, 1.136, 19.556], [2.042, 8.523, 17.798], [2.901, 6.634, 18.116], [10.645, 8.118, 21.62], [1.853, 1.085, 17.962], [8.109, 4.608, 21.803], [3.976, 6.351, 22.087], [7.779, 2.853, 23.615], [9.227, 6.356, 22.099], [1.389, 4.605, 23.193], [8.327, 6.394, 18.27], [5.392, 1.095, 21.608], [5.144, 10.054, 16.293], [5.341, 6.344, 23.565], [5.858, 1.235, 15.292], [6.904, 2.392, 16.62], [0.546, 8.372, 19.512], [5.532, 7.914, 19.554], [5.337, 2.852, 23.562], [7.989, 4.29, 14.811], [3.203, 8.388, 15.06], [1.394, 8.106, 23.203], [1.389, 1.105, 23.198], [2.328, 4.734, 18.436], [3.978, 9.852, 22.092], [7.784, 6.349, 23.624], [9.222, 2.857, 22.09], [4.229, 6.335, 19.874], [10.594, 9.864, 23.584], [3.973, 2.852, 22.085], [1.489, 9.98, 19.978], [9.497, 6.276, 19.942], [4.207, 2.922, 19.914], [8.095, 2.492, 18.355], [7.131, 8.351, 18.345], [6.634, 4.601, 23.192], [0.498, 1.147, 19.473], [9.231, 9.857, 22.104], [2.863, 8.104, 21.808], [5.695, 4.518, 19.443], [1.522, 2.863, 19.671], [1.54, 6.628, 19.65], [9.672, 8.47, 14.293], [3.071, 10.376, 16.804], [4.702, 4.191, 12.385], [3.305, 9.648, 12.063], [0.918, 8.235, 15.596], [7.486, 0.859, 14.084], [2.971, 2.824, 18.055], [9.504, 2.948, 19.833], [4.301, 8.622, 13.478], [10.122, 2.87, 13.894], [6.114, 8.215, 16.337], [9.133, 4.81, 12.481], [8.818, 1.872, 12.204], [7.133, 6.443, 16.49], [9.413, 9.772, 19.898], [4.666, 7.645, 17.696], [8.045, 9.385, 14.079], [1.765, 6.166, 16.425], [1.755, 2.148, 14.789], [10.15, 5.117, 17.665], [9.594, 1.089, 17.868], [2.821, 3.82, 14.211], [6.276, 8.38, 14.251]]}, "notes_on_the_results": {"known_limit": "Where our DFT code holds a lanthanide's 4f shell in the core, it uses pslibrary's PAW files with an added f projector. That projector was set by agreement with VASP, so a repeat in VASP isn't wholly independent. "}, "run_times": ["melt and quench of 2 cells with the learned potential PET-MAD, 64 runs (167 atoms): 2,151 to 5,577 s each on 4 vCPUs (AMD EPYC, Intel Xeon).", "r²SCAN relaxation in our DFT code, 128 runs (167 atoms): 138 to 775 s each on 16 vCPUs (AMD EPYC, Intel Xeon).", "HSE06 single point in our DFT code, 4 runs (167 atoms): 468 to 963 s each on 16 vCPUs (AMD EPYC, Intel Xeon)."]}